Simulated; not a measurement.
{"formula": "RuAsP", "space_group": "Pmn2_1", "property": "Seebeck coefficient against doping and temperature", "of": {"carriers": "electrons"}, "method": {"name": "Boltzmann equation at a constant relaxation time, on HSE06's bands with spin–orbit coupling, as our own script fitted them to its levels and r²SCAN's", "program": "The DFT code and BoltzTraP2 26.3.1", "known_error": "In our tests on 16 doped crystals with gaps under 1 eV in r²SCAN, it missed 66 measured coefficients by 20 μV/K in the median, and nine in ten by under 70."}, "notes": ["BoltzTraP2 interpolated the bands from 562 k-points that symmetry leaves distinct, and misses further points near the edges by about 2 meV.", "Each mass is that of one parabolic band with as many electrons and the same conductivity or Seebeck coefficient. Those are of the electrons alone, and count the undoped crystal's own among them.", "The values without an axis are for grains of all orientations side by side.", "While one sign of carrier conducts, the coefficient depends on how the relaxation time changes with energy, and not on its length. The second set of values has scattering in proportion to the density of states, which in doped crystals missed measurements by more, nearly always falling short, and sometimes had the wrong sign.", "Doping only moves the Fermi level in the static crystal's bands, which is crude at 10²¹ per cm³. Phonon drag and polarons are left out, and whether the crystal can be so doped or so heated isn't calculated."], "caution": "Some of these results are doubtful; see the notes after them.", "structure": {"cell": {"a": 2.946, "b": 6.063, "c": 5.273}, "sites": [["Ru", "2a", 0, 0.236, 0], ["As", "2a", 0, 0.6229, 0.1542], ["P", "2a", 0, 0.8838, 0.8204]], "relaxed_in": "r²SCAN", "starting_structure": "a calculated one from the Open Quantum Materials Database"}, "values": {"net_doping_per_cm3": [1e+18, 1e+19, 1e+20, 1e+21], "seebeck_coefficient_microvolt_per_K": {"300 K": [-481, -290, -130, -33], "600 K": [-590, -393, -207, -69], "900 K": [-432, -449, -260, -108]}, "seebeck_coefficient_with_scattering_by_density_of_states_microvolt_per_K": {"300 K": [-394, -207, -83, -13], "600 K": [-515, -320, -150, -27], "900 K": [-496, -381, -196, -45]}, "seebeck_coefficient_by_axis_microvolt_per_K": {"a": {"300 K": [-483, -292, -132, -34], "600 K": [-593, -396, -209, -72], "900 K": [-521, -454, -264, -112]}, "b": {"300 K": [-490, -298, -137, -36], "600 K": [-600, -403, -216, -74], "900 K": [-169, -453, -269, -112]}, "c": {"300 K": [-476, -285, -126, -30], "600 K": [-583, -386, -200, -64], "900 K": [-472, -441, -252, -101]}}, "conductivity_over_relaxation_time_1e18_per_ohm_m_s": {"300 K": [0.046, 0.46, 4.4, 40], "600 K": [0.044, 0.44, 4.4, 39], "900 K": [0.057, 0.43, 4.2, 38]}, "conductivity_over_relaxation_time_by_axis_1e18_per_ohm_m_s": {"a": {"300 K": [0.057, 0.57, 5.6, 53], "600 K": [0.056, 0.56, 5.6, 52], "900 K": [0.07, 0.55, 5.5, 51]}, "b": {"300 K": [0.019, 0.19, 2.0, 21], "600 K": [0.02, 0.2, 2.0, 20], "900 K": [0.034, 0.2, 2.0, 20]}, "c": {"300 K": [0.061, 0.61, 5.7, 46], "600 K": [0.056, 0.56, 5.4, 44], "900 K": [0.068, 0.52, 5.1, 43]}}, "undoped_seebeck_coefficient_microvolt_per_K": {"600 K": 126, "900 K": 70}, "undoped_seebeck_coefficient_with_scattering_by_density_of_states_microvolt_per_K": {"600 K": -307, "900 K": -281}, "undoped_seebeck_coefficient_by_axis_microvolt_per_K": {"a": {"600 K": -158, "900 K": -161}, "b": {"600 K": 608, "900 K": 444}, "c": {"600 K": -12, "900 K": -42}}, "undoped_conductivity_over_relaxation_time_1e18_per_ohm_m_s": {"600 K": 0.00087, "900 K": 0.039}, "undoped_conductivity_over_relaxation_time_by_axis_1e18_per_ohm_m_s": {"a": {"600 K": 0.00085, "900 K": 0.039}, "b": {"600 K": 0.00078, "900 K": 0.037}, "c": {"600 K": 0.00096, "900 K": 0.042}}, "undoped_carriers_of_each_sign_per_cm3": {"600 K": 9000000000000000.0, "900 K": 4.4e+17}, "fermi_level_above_the_conduction_band_bottom_eV": {"300 K": [-0.07, -0.01, 0.08, 0.33], "600 K": [-0.21, -0.09, 0.05, 0.32], "900 K": [-0.36, -0.19, 0.0, 0.3]}, "conductivity_mass_in_electron_masses": {"300 K": [0.61, 0.62, 0.64, 0.71], "600 K": [0.64, 0.64, 0.65, 0.72], "900 K": [0.66, 0.66, 0.67, 0.74]}, "seebeck_mass_in_electron_masses": {"300 K": [0.91, 0.94, 1.1, 1.1], "600 K": [1.1, 1.1, 1.1, 1.2], "900 K": [1.1, 1.1, 1.1, 1.3]}, "highest_power_factor_over_relaxation_time_1e10_W_per_m_K2_s": {"300 K": 7.6, "600 K": 21, "900 K": 44}, "doping_at_that_power_factor_per_cm3": {"300 K": 1e+20, "600 K": 3e+20, "900 K": 1e+21}, "seebeck_coefficient_at_that_power_factor_microvolt_per_K": {"300 K": -113, "600 K": -134, "900 K": -108}, "gap_of_these_bands_eV": 0.95}, "ground_state": {"method": "r²SCAN", "program": "dft", "energy_above_hull_meV_per_atom": 6, "magnetic_order": "none"}, "notes_on_the_results": {"notes": ["The bands are r²SCAN's, corrected by a fit to HSE06's own levels at 71 k-points. Near the edges the fit misses a point that is left out of it by about 9 meV, on average.", "The bands have a gap of 0.95 eV, against a gap of 0.46 eV in r²SCAN with spin–orbit coupling.", "Within 0.3 eV of their bottom, the conduction bands have minima at a point near k = (0.23, 0, 0) (2 valleys, in one spin–orbit branch) and at a point near k = (0.23, 0, 0) (2 valleys, in one spin–orbit branch, 0.04 eV higher). Here k is in the reciprocal axes of the conventional cell. Valleys with a barrier of under 15 meV between them count as one. Where the coupling parts the spins, a valley that is named for a point may lie beside it.", "The undoped crystal's own electrons and holes change the coefficient by 10 μV/K or more up to 10¹⁸ per cm³ at 900 K, and the second set's often at heavier doping and lower temperature too. Those values hang on the gap, and on giving electrons and holes the same relaxation time.", "The undoped values hang on the gap, and the coefficient above all on the assumption that electrons and holes have the same relaxation time. At 600 and 900 K the two sets disagree even in its sign, so the bands alone don't settle it. At 600 K they hold only for a perfect crystal, since a real one's defects can outnumber so few carriers. At 300 K the gap is too wide for the sums to give them.", "The highest power factor is sought among the dopings of 10¹⁷ to 10²¹ per cm³ that give the coefficient the carriers' own sign, and leave the Fermi level within 0.5 eV of the gap. At 900 K it is still rising at one of those limits.", "The remaining notes are on the crystal's structure and ground state.", "In r²SCAN, a gap as narrow as this crystal's is often half the real one, or less."]}, "run_times": {"this_property": ["r²SCAN+SOC single point with band energies, 7 runs (6 atoms, 200 k-points): from 5 s (bands at 44 k-points) to 19 s (bands at 120 k-points) on 16 vCPUs, summing to 89 s.", "r²SCAN+SOC single point with band energies (6 atoms, 200 k-points, bands at 22 k-points): 27 s on 4 vCPUs (Intel Xeon).", "Gaussian-process model of a hybrid's correction to the bands, 4 runs: 2 to 4 s each on 4 vCPUs (Intel Xeon), summing to 11 s.", "HSE06+SOC single point with band energies, 3 runs (6 atoms, 72 k-points, light settings): from 38 s to 1.9 min (both of those: bands at 15 k-points) on 16 vCPUs, summing to 4.1 min.", "BoltzTraP2, band interpolation and Boltzmann transport (6 atoms, 12 bands, 562 irreducible k-points): 38 s on 4 vCPUs (Intel Xeon).", "BoltzTraP2, band interpolation and search for valleys (6 atoms, 12 bands, 562 irreducible k-points): 35 s on 4 vCPUs (Intel Xeon).", "Together these used 97 vCPU-minutes."]}}